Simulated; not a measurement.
{"formula": "GdPdCd", "space_group": "P-62m", "property": "plasma frequency and Fermi velocity", "method": {"name": "r²SCAN", "program": "The DFT code and BoltzTraP2 26.3.1", "known_error": "In our tests on 28 metals, its plasma frequencies missed the measured ones by 13% in the median and were mostly too high, most of all in the magnets Fe and FeSn, at 1.7 and 2.6 times the measured."}, "notes": ["BoltzTraP2 interpolated the bands from 561 irreducible k-points. The sums over the Fermi surface are at 300 K, without spin–orbit coupling. The plasma frequency is Drude's, unscreened. All electrons are taken to have one mean free path λ, which isn't calculated. Correlations that make electrons heavier are left out.", "These are the figures of the magnetic order that is given, and can change much with that order.", "The remaining notes are on the crystal's structure and ground state.", "r²SCAN can choose the wrong magnetic order in a metal."], "caution": "The crystal's structure or ground state is in some doubt; see the notes after the results.", "values": {"plasma_frequency_eV": 3.42, "rms_fermi_velocity_1e5_m_per_s": 4.08, "resistivity_times_mean_free_path_1e-16_ohm_m2": 18.8, "lowest_plasma_frequency_eV": 3.0, "highest_plasma_frequency_eV": 4.13, "resistivity_times_mean_free_path_along_best_axis_1e-16_ohm_m2": 13.1, "resistivity_times_mean_free_path_along_worst_axis_1e-16_ohm_m2": 23.9, "spin_polarisation_of_current_percent": 8}, "structure": {"cell": {"a": 7.605, "c": 3.949}, "sites": [["Gd", "3f", 0.4065, 0, 0], ["Pd", "1a", 0, 0, 0], ["Pd", "2d", "1/3", "2/3", 0.5], ["Cd", "3g", 0.7452, 0, 0.5]], "relaxed_in": "r²SCAN", "starting_structure": "a measured one from the Crystallography Open Database"}, "ground_state": {"method": "r²SCAN", "program": "dft", "energy_above_hull_meV_per_atom": 0, "magnetic_order": "ferromagnetic", "kind_of_order_is_decided_in_this_method": false}, "notes_on_the_results": {"notes": ["The plasma frequency is 3.00 eV in the ab plane and 4.13 along c, with a root mean square of 3.42.", "The resistivity times λ is 23.9 × 10⁻¹⁶ Ω m² in the ab plane and 13.1 along c, with a harmonic mean of 18.8.", "The mean plasma frequency is 2.51 eV for the majority spin and 2.32 eV for the minority spin, which add in squares. In these sums the two spins have 0.36 and 0.23 states per eV and atom, with root-mean-square velocities of 3.85 and 4.43 × 10⁵ m/s. With one relaxation time, the current's spin polarisation is 8%, in favour of the majority spin.", "The remaining notes are on the crystal's structure and ground state.", "The magnetic order is undecided, since the lowest states are too close to rank with confidence."]}, "run_times": {"this_property": ["r²SCAN single point with band energies, 8 runs (9 atoms, 686 k-points, spin-polarised): from 33 s (bands at 49 k-points) to 78 s (bands at 320 k-points) on 16 vCPUs (AMD EPYC), summing to 7.5 min.", "BoltzTraP2, band interpolation and Boltzmann transport, 4 runs (9 atoms): from 7 s (12 bands, 49 irreducible k-points) to 10 s (13 bands, 561 irreducible k-points) on 4 vCPUs (Intel Xeon), summing to 33 s.", "Together these used 2.0 vCPU-hours."]}}